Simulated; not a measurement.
{"material": "Sb(0001) on TaB(101) (CrB structure)", "family": "metal films on borides", "design": {"metal": "Sb(0001)", "substrate": "TaB(101)"}, "interface": "Sb(0001) on TaB(101) (CrB structure)", "metal_structure": "α-arsenic", "model": "A clean film on a clean face, at 0 K. It is strained to a common cell with at least six of its atoms to a layer, and never to a smaller one or a multiple of that, even where the two lattices match, so it usually meets the face at many different sites. The work of adhesion is the work to part them, or twice the metal's surface energy if that is less. The contact angle follows from it by the Young–Dupré equation.", "method": "r²SCAN+rVV10 with PAW at 450 eV, in the DFT code. The learned potential PET-MAD searched for the face's reconstruction and the film's placing, and DFT relaxed the lowest that it found, with the ceramic's lower half held and the film's outer layers rigid. There is no dipole correction. Each material's crystal and surface energy, and an insulator's band edges, were calculated once beforehand, and aren't among this design's timed runs.", "check_against_measurements": {"summary": "The work of adhesion was compared with published wetting, mostly read at second hand (Samsonov 1973, Passerone 2006 and 2007, and others). Nearly all is of liquid drops, whose works were divided by 0.78, the median ratio of the liquids' measured tensions to the calculated surface energies. On 18 pairs, changes were 1.21 J/m² off, against 1.36 for predicting none. All 18 were calculated to wet fully, though 13 were measured at over 90°, perhaps on oxidised faces. Each value is then twice the metal's surface energy, whatever the substrate. With one disputed pair, Cu on TiB₂, the method is no better than predicting no change. The height is unchecked. Those pairs are all on TiB₂, ZrB₂ and HfB₂, so the other borides are unchecked, as are films of Sb, Bi and compounds.", "properties": {"work of adhesion": {"bar": "missed, with an error in a change of 1.21 J/m² where at most 0.45 was allowed, and 55% of signs right where 80% were needed", "least_change_taken_as_resolved": "1.3 J/m²"}}}, "warnings": ["To fit the cell, the film is strained by over 7% in one direction, far more than a thick film would hold. The work to part is that strained film's, while the metal's surface energy, which sets the contact angle and caps the work of adhesion, is the unstrained one."], "caution": "Some of these results are doubtful; see the notes after them.", "work_of_adhesion_J_per_m2": 0.6, "work_to_part_J_per_m2": 1.5, "work_to_part_before_sides_relax_J_per_m2": 2.15, "work_to_part_by_PET_MAD_J_per_m2": 1.31, "given_back_as_sides_relax_J_per_m2": {"film": 0.52, "ceramic": 0.13}, "contact_angle_degrees": 0, "metal_surface_energy_J_per_m2": 0.3, "ceramic_surface_energy_mean_of_both_faces_J_per_m2": 3.74, "first_layer_above_highest_ceramic_atom_angstrom": 1.88, "first_layer_to_nearest_ceramic_atom": {"Sb–Ta": {"least_angstrom": 2.77, "mean_angstrom": 2.82, "film_atoms": 7, "film_atoms_near_the_least": 7, "near_means_within_angstrom": 0.35}, "Sb–B": {"least_angstrom": 2.31, "mean_angstrom": 2.65, "film_atoms": 7, "film_atoms_near_the_least": 4, "near_means_within_angstrom": 0.35}}, "in_the_top_angstrom_of_a_cell_of_the_bare_face": "4 B and 2 Ta", "area_angstrom2": 118.1, "film_principal_strains": [0.0734, -0.0311], "angle_as_laid_between_film_shortest_in_plane_bond_and_face_shortest_repeat_degrees": 0.0, "k_mesh": [6, 1, 1], "crystals": ["TaB is indexed in Cmcm, with a = 3.272 Å, b = 8.666 Å, c = 3.150 Å, as DFT relaxed it. It started from the Crystallography Open Database's entry 2310099, which PET-MAD relaxed first.", "Sb is indexed in R-3m, with a = 4.328 Å, c = 11.344 Å, as DFT relaxed it. It started from the Crystallography Open Database's entry 9009655, which PET-MAD relaxed first."], "structure_relaxed_by_PET_MAD": {"cell_angstrom": [[4.542, 0.0, 0.0], [0.0, 25.999, 0.0], [0.0, 0.0, 30.084]], "elements": ["Ta", "Ta", "Ta", "Ta", "Ta", "Ta", "B", "B", "B", "B", "B", "B", "Ta", "Ta", "Ta", "Ta", "Ta", "Ta", "B", "B", "B", "B", "B", "B", "Ta", "Ta", "Ta", "B", "B", "B", "Ta", "Ta", "Ta", "B", "B", "B", "Ta", "Ta", "Ta", "Ta", "Ta", "Ta", "B", "B", "B", "B", "B", "B", "Ta", "Ta", "Ta", "Ta", "Ta", "Ta", "B", "B", "B", "B", "B", "B", "Ta", "Ta", "Ta", "Ta", "Ta", "Ta", "B", "B", "B", "B", "B", "B", "Ta", "Ta", "Ta", "Ta", "Ta", "Ta", "B", "B", "B", "B", "B", "B", "Ta", "Ta", "Ta", "Ta", "Ta", "Ta", "B", "B", "B", "B", "B", "B", "Sb", "Sb", "Sb", "Sb", "Sb", "Sb", "Sb", "Sb", "Sb", "Sb", "Sb", "Sb", "Sb", "Sb", "Sb", "Sb", "Sb", "Sb", "Sb", "Sb", "Sb", "Sb", "Sb", "Sb", "Sb", "Sb", "Sb", "Sb", "Sb", "Sb", "Sb", "Sb", "Sb", "Sb", "Sb", "Sb", "Sb", "Sb", "Sb", "Sb", "Sb", "Sb"], "positions_angstrom": [[0.65, 5.607, 5.518], [0.65, 14.273, 5.518], [0.65, 22.939, 5.518], [2.921, 7.39, 5.521], [2.921, 16.056, 5.521], [2.921, 24.722, 5.521], [0.67, 8.063, 5.5], [0.67, 16.729, 5.5], [0.67, 25.395, 5.5], [2.941, 4.934, 5.5], [2.941, 13.6, 5.5], [2.941, 22.266, 5.5], [1.836, 1.223, 6.586], [1.836, 9.889, 6.586], [1.836, 18.556, 6.586], [4.107, 3.11, 6.587], [4.107, 11.776, 6.587], [4.107, 20.442, 6.587], [1.848, 3.743, 6.371], [1.848, 12.409, 6.371], [1.848, 21.076, 6.371], [4.12, 0.589, 6.371], [4.12, 9.255, 6.371], [4.12, 17.921, 6.371], [0.726, 7.393, 7.738], [0.726, 16.059, 7.738], [0.726, 24.726, 7.738], [0.72, 4.866, 7.72], [0.72, 13.532, 7.72], [0.72, 22.198, 7.72], [2.997, 5.606, 7.738], [2.997, 14.272, 7.738], [2.997, 22.938, 7.738], [2.991, 8.133, 7.721], [2.991, 16.799, 7.721], [2.991, 25.466, 7.721], [4.168, 1.262, 8.835], [4.168, 9.928, 8.835], [4.168, 18.594, 8.835], [1.897, 3.072, 8.835], [1.897, 11.738, 8.835], [1.897, 20.404, 8.835], [4.168, 3.812, 8.835], [4.168, 12.478, 8.835], [4.168, 21.144, 8.835], [1.897, 0.522, 8.835], [1.897, 9.188, 8.835], [1.897, 17.854, 8.835], [0.79, 5.601, 9.997], [0.786, 14.257, 10.018], [0.786, 22.92, 10.017], [3.061, 7.412, 10.017], [3.056, 16.078, 10.008], [3.062, 24.742, 10.031], [0.792, 8.143, 10.009], [0.786, 16.804, 10.004], [0.787, 25.477, 10.016], [3.064, 4.861, 10.002], [3.06, 13.52, 10.009], [3.057, 22.192, 10.009], [1.96, 1.274, 11.088], [1.967, 9.938, 11.113], [1.957, 18.603, 11.083], [4.239, 3.054, 11.104], [4.238, 11.722, 11.098], [4.231, 20.391, 11.085], [1.979, 3.794, 11.099], [1.97, 12.472, 11.12], [1.965, 21.132, 11.115], [4.241, 0.535, 11.135], [4.242, 9.2, 11.125], [4.235, 17.861, 11.106], [3.123, 5.571, 12.283], [3.124, 14.254, 12.27], [3.125, 22.908, 12.257], [0.851, 7.406, 12.258], [0.85, 16.086, 12.244], [0.852, 24.757, 12.28], [3.158, 8.124, 12.35], [3.134, 16.793, 12.372], [3.123, 25.478, 12.391], [0.873, 4.808, 12.177], [0.857, 13.524, 12.35], [0.869, 22.193, 12.374], [4.308, 1.277, 13.449], [4.328, 9.941, 13.383], [4.304, 18.601, 13.333], [2.026, 3.046, 13.356], [2.033, 11.776, 13.424], [2.042, 20.376, 13.358], [4.339, 3.752, 13.315], [4.335, 12.381, 13.292], [4.369, 21.051, 13.293], [2.084, 0.608, 13.265], [2.063, 9.184, 13.294], [2.082, 17.913, 13.285], [3.489, 14.4, 15.106], [6.707, 9.799, 15.476], [5.398, 31.569, 14.537], [3.418, 21.458, 15.571], [5.847, 17.903, 15.606], [2.974, 28.823, 15.971], [5.154, 24.775, 15.074], [5.792, 12.927, 16.08], [4.434, 8.627, 17.134], [3.439, 31.957, 16.808], [5.685, 20.357, 17.218], [3.555, 16.621, 17.074], [5.234, 27.198, 16.62], [2.965, 24.07, 16.86], [5.917, 15.497, 19.293], [3.971, 11.783, 19.293], [2.024, 8.069, 19.293], [5.268, 22.926, 19.293], [3.322, 19.212, 19.293], [4.62, 30.354, 19.293], [2.673, 26.64, 19.293], [3.754, 14.259, 20.803], [6.35, 10.545, 20.803], [4.403, 32.83, 20.803], [3.106, 21.688, 20.803], [5.701, 17.973, 20.803], [2.457, 29.116, 20.803], [5.052, 25.402, 20.803], [6.134, 13.021, 23.074], [4.187, 9.307, 23.074], [2.24, 31.592, 23.074], [5.485, 20.45, 23.074], [3.538, 16.735, 23.074], [4.836, 27.878, 23.074], [2.889, 24.164, 23.074], [5.917, 15.497, 24.584], [3.971, 11.783, 24.584], [2.024, 8.069, 24.584], [5.268, 22.926, 24.584], [3.322, 19.212, 24.584], [4.62, 30.354, 24.584], [2.673, 26.64, 24.584]]}, "structure_relaxed_by_DFT": {"cell_angstrom": [[4.542, 0.0, 0.0], [0.0, 25.999, 0.0], [0.0, 0.0, 30.084]], "elements": ["Ta", "Ta", "Ta", "Ta", "Ta", "Ta", "B", "B", "B", "B", "B", "B", "Ta", "Ta", "Ta", "Ta", "Ta", "Ta", "B", "B", "B", "B", "B", "B", "Ta", "Ta", "Ta", "B", "B", "B", "Ta", "Ta", "Ta", "B", "B", "B", "Ta", "Ta", "Ta", "Ta", "Ta", "Ta", "B", "B", "B", "B", "B", "B", "Ta", "Ta", "Ta", "Ta", "Ta", "Ta", "B", "B", "B", "B", "B", "B", "Ta", "Ta", "Ta", "Ta", "Ta", "Ta", "B", "B", "B", "B", "B", "B", "Ta", "Ta", "Ta", "Ta", "Ta", "Ta", "B", "B", "B", "B", "B", "B", "Ta", "Ta", "Ta", "Ta", "Ta", "Ta", "B", "B", "B", "B", "B", "B", "Sb", "Sb", "Sb", "Sb", "Sb", "Sb", "Sb", "Sb", "Sb", "Sb", "Sb", "Sb", "Sb", "Sb", "Sb", "Sb", "Sb", "Sb", "Sb", "Sb", "Sb", "Sb", "Sb", "Sb", "Sb", "Sb", "Sb", "Sb", "Sb", "Sb", "Sb", "Sb", "Sb", "Sb", "Sb", "Sb", "Sb", "Sb", "Sb", "Sb", "Sb", "Sb"], "positions_angstrom": [[0.65, 5.607, 5.518], [0.65, 14.273, 5.518], [0.65, 22.939, 5.518], [2.921, 7.39, 5.521], [2.921, 16.056, 5.521], [2.921, 24.722, 5.521], [0.67, 8.063, 5.5], [0.67, 16.729, 5.5], [0.67, 25.395, 5.5], [2.941, 4.934, 5.5], [2.941, 13.6, 5.5], [2.941, 22.266, 5.5], [1.836, 1.223, 6.586], [1.836, 9.889, 6.586], [1.836, 18.556, 6.586], [4.107, 3.11, 6.587], [4.107, 11.776, 6.587], [4.107, 20.442, 6.587], [1.848, 3.743, 6.371], [1.848, 12.409, 6.371], [1.848, 21.076, 6.371], [4.12, 0.589, 6.371], [4.12, 9.255, 6.371], [4.12, 17.921, 6.371], [0.726, 7.393, 7.738], [0.726, 16.059, 7.738], [0.726, 24.726, 7.738], [0.72, 4.866, 7.72], [0.72, 13.532, 7.72], [0.72, 22.198, 7.72], [2.997, 5.606, 7.738], [2.997, 14.272, 7.738], [2.997, 22.938, 7.738], [2.991, 8.133, 7.721], [2.991, 16.799, 7.721], [2.991, 25.466, 7.721], [4.168, 1.262, 8.835], [4.168, 9.928, 8.835], [4.168, 18.594, 8.835], [1.897, 3.072, 8.835], [1.897, 11.738, 8.835], [1.897, 20.404, 8.835], [4.168, 3.812, 8.835], [4.168, 12.478, 8.835], [4.168, 21.144, 8.835], [1.897, 0.522, 8.835], [1.897, 9.188, 8.835], [1.897, 17.854, 8.835], [0.792, 5.601, 9.998], [0.8, 14.262, 10.015], [0.796, 22.922, 10.008], [3.065, 7.414, 10.01], [3.065, 16.081, 10.007], [3.068, 24.741, 10.019], [0.794, 8.151, 10.008], [0.789, 16.812, 10.009], [0.789, 25.48, 10.011], [3.063, 4.857, 10.012], [3.067, 13.517, 10.005], [3.059, 22.187, 10.007], [1.964, 1.271, 11.08], [1.982, 9.938, 11.116], [1.977, 18.608, 11.078], [4.239, 3.048, 11.095], [4.248, 11.722, 11.084], [4.244, 20.398, 11.081], [1.985, 3.794, 11.091], [1.985, 12.483, 11.114], [1.985, 21.146, 11.098], [4.248, 0.523, 11.127], [4.253, 9.203, 11.129], [4.256, 17.858, 11.101], [3.141, 5.557, 12.297], [3.148, 14.248, 12.27], [3.134, 22.894, 12.237], [0.854, 7.406, 12.244], [0.869, 16.103, 12.242], [0.869, 24.761, 12.268], [3.156, 8.109, 12.378], [3.151, 16.778, 12.396], [3.148, 25.467, 12.37], [0.881, 4.799, 12.168], [0.874, 13.551, 12.353], [0.883, 22.231, 12.39], [4.297, 1.264, 13.439], [4.328, 9.924, 13.397], [4.326, 18.614, 13.318], [2.009, 3.034, 13.36], [2.038, 11.774, 13.382], [2.054, 20.395, 13.325], [4.333, 3.753, 13.308], [4.364, 12.402, 13.313], [4.387, 21.075, 13.295], [2.092, 0.607, 13.262], [2.059, 9.187, 13.286], [2.098, 17.928, 13.282], [3.271, 14.38, 15.081], [6.677, 9.869, 15.488], [5.444, 31.6, 14.496], [3.473, 21.327, 15.551], [5.766, 17.927, 15.64], [3.041, 28.932, 15.935], [5.372, 24.728, 15.042], [5.606, 12.824, 16.026], [4.327, 8.585, 17.047], [3.428, 31.828, 16.813], [5.644, 20.327, 17.314], [3.467, 16.617, 17.069], [5.268, 27.272, 16.43], [3.176, 23.934, 16.807], [5.885, 15.475, 19.167], [3.938, 11.76, 19.167], [1.991, 8.046, 19.167], [5.236, 22.903, 19.167], [3.289, 19.189, 19.167], [4.587, 30.331, 19.167], [2.64, 26.617, 19.167], [3.722, 14.237, 20.677], [6.317, 10.522, 20.677], [4.371, 32.807, 20.677], [3.073, 21.665, 20.677], [5.668, 17.951, 20.677], [2.424, 29.093, 20.677], [5.02, 25.379, 20.677], [6.101, 12.999, 22.948], [4.154, 9.284, 22.948], [2.208, 31.569, 22.948], [5.452, 20.427, 22.948], [3.505, 16.713, 22.948], [4.803, 27.855, 22.948], [2.856, 24.141, 22.948], [5.885, 15.475, 24.458], [3.938, 11.76, 24.458], [1.991, 8.046, 24.458], [5.236, 22.903, 24.458], [3.289, 19.189, 24.458], [4.587, 30.331, 24.458], [2.64, 26.617, 24.458]]}, "work_of_adhesion_is_capped": "The calculated work to part is larger than the metal's own work of cohesion, so the work of adhesion is the latter. The work to part is the interface's, and a margin of under about 0.1 J/m² doesn't settle which would break first.", "notes_on_the_results": {"warnings": ["The first layer's atoms have moved sideways against one another by 0.6 Å in rms, so that layer has turned or rearranged under the rest of the film, and the results are for that structure. In PET-MAD this placing takes 1.31 J/m² to part, against a median of 1.52 for all 16.", "Relaxed from where they part, the two sides would give 1.62 J/m². The work to part is less, since a side lies lower when it's relaxed as it was first made."]}, "run_times": ["search of a film's placings with PET-MAD (138 atoms): 150 s on 16 vCPUs (AMD EPYC).", "r²SCAN+rVV10 relaxation of a slab, 5 runs (42 to 138 atoms): 38 to 490 s each on 16 vCPUs (AMD EPYC, Intel Xeon)."]}